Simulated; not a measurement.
{"formula": "La2Cu(SeO3)4", "space_group": "P2_1/c", "property": "phonon spectrum", "method": {"name": "harmonic phonons by finite displacements in r²SCAN", "program": "The DFT code for the forces and phonopy 4.13 for the interpolation, with our own scripts for the force constants and sums", "known_error": "In our tests of r²SCAN on magnetic insulators, mostly with a U, the highest optical frequency at Γ, without any longitudinal shift, was typically 1% from the measured one and at worst 35% (17 crystals), and the entropy, which lacks the spins' part, up to 22% too low (4)."}, "notes": ["The force constants are from frozen waves at 8 distinct wavevectors, on a superlattice that is at least 14 Å across.", "The LO–TO splitting is from Born charges and ε∞ found by perturbation theory with PBEsol+U, on the crystal as relaxed in PBEsol+U, with a U of 7 eV on Cu, so the longitudinal modes and the highest frequency are less sure than the rest.", "The sums over the modes are given whether or not the crystal survives to each temperature, and leave out anharmonicity, thermal expansion and the spins' part.", "An instability between the calculated wavevectors could be missed, as could a weak one to a uniform strain.", "The Debye temperature is that of a Debye spectrum with the same mean frequency, and can lie far from the usual one, which rests on the sound waves.", "The dispersion's lines are in the reciprocal axes of the conventional cell, and run from Γ up to the wave that doubles the primitive cell. A point with * is interpolated, which is least sure for the lowest branches, and can make a real mode imaginary. At ζ = 0 the longitudinal modes have their shift for that direction. Only the lowest and the highest modes are listed, and … stands for the rest.", "Wavevectors q are in the reciprocal axes of the conventional cell.", "The remaining notes are on the crystal's structure and ground state.", "r²SCAN can choose the wrong magnetic order, or give one to a crystal that really has none."], "caution": "The crystal's structure or ground state is in some doubt; see the notes after the results.", "values": {"has_imaginary_modes": false, "highest_frequency_cm-1": 845, "optical_frequencies_at_gamma_cm-1": [29, 49, 49, 55, 61, 67, 69, 80, 83, 84, 92, 93, 94, 101, 109, 110, 110, 120, 123, 125, 128, 132, 135, 136, 137, 139, 144, 146, 147, 149, 153, 155, 159, 166, 168, 168, 170, 171, 182, 183, 188, 188, 194, 206, 207, 214, 214, 218, 227, 228, 232, 233, 235, 238, 241, 243, 248, 282, 282, 311, 319, 338, 343, 348, 349, 355, 364, 377, 378, 384, 388, 403, 408, 422, 436, 450, 451, 455, 459, 459, 477, 512, 518, 519, 529, 539, 553, 653, 655, 675, 679, 686, 688, 692, 716, 719, 727, 735, 739, 746, 766, 771, 785, 813, 815, 818, 821, 825, 835, 837, 844], "frequencies_at_zone_boundary_cm-1": {"q = (1/2, 0, 0)": [19, 22, 36, 42, 48, 52, 53, 54, 60, 68, 70, 72, 78, 94, 95, 104, 105, 108, 109, 118, 119, 119, 125, 126, 133, 133, 134, 136, 146, 147, 148, 148, 154, 154, 159, 160, 163, 164, 164, 168, 169, 172, 186, 196, 199, 201, 206, 213, 214, 218, 222, 224, 229, 229, 232, 233, 241, 242, 243, 251, 282, 286, 317, 321, 335, 340, 341, 352, 356, 369, 372, 378, 384, 389, 403, 410, 422, 441, 450, 454, 455, 456, 476, 487, 513, 518, 520, 524, 544, 556, 653, 668, 676, 678, 686, 687, 696, 710, 721, 731, 734, 737, 764, 772, 779, 786, 813, 815, 818, 822, 836, 836, 841, 843], "q = (0, 1/2, 0)": [26, 26, 51, 51, 52, 52, 70, 70, 75, 75, 83, 83, 88, 88, 98, 98, 104, 104, 106, 106, 113, 113, 118, 118, 131, 131, 133, 133, 145, 145, 149, 149, 154, 154, 160, 160, 164, 164, 174, 174, 182, 182, 193, 193, 201, 201, 205, 205, 214, 214, 219, 219, 229, 229, 236, 236, 246, 246, 250, 250, 275, 275, 320, 320, 336, 336, 356, 356, 368, 368, 374, 374, 382, 382, 406, 406, 432, 432, 447, 447, 455, 455, 470, 470, 505, 505, 531, 531, 544, 544, 669, 669, 678, 678, 699, 699, 706, 706, 720, 720, 756, 756, 768, 768, 769, 769, 817, 817, 818, 818, 830, 830, 843, 843], "q = (1/2, 1/2, 0)": [26, 26, 42, 42, 48, 48, 69, 69, 78, 78, 86, 86, 91, 91, 99, 99, 102, 102, 106, 106, 117, 117, 121, 121, 130, 130, 137, 137, 141, 141, 148, 148, 150, 150, 158, 158, 164, 164, 171, 171, 182, 182, 193, 193, 200, 200, 207, 207, 215, 215, 224, 224, 229, 229, 233, 233, 247, 247, 249, 249, 275, 275, 317, 317, 341, 341, 354, 354, 366, 366, 374, 374, 382, 382, 407, 407, 433, 433, 447, 447, 460, 460, 467, 467, 505, 505, 531, 531, 544, 544, 668, 668, 678, 678, 693, 693, 715, 715, 722, 722, 747, 747, 760, 760, 778, 778, 816, 816, 820, 820, 830, 830, 843, 843], "q = (1/2, 0, 1/2)": [32, 32, 43, 43, 51, 51, 55, 55, 70, 70, 82, 82, 86, 86, 95, 95, 101, 101, 109, 109, 114, 114, 125, 125, 135, 135, 140, 140, 142, 142, 148, 148, 154, 154, 160, 160, 163, 163, 166, 166, 171, 171, 194, 194, 200, 200, 207, 207, 221, 221, 224, 224, 230, 230, 232, 232, 238, 238, 245, 245, 278, 278, 317, 317, 338, 338, 355, 355, 358, 358, 374, 374, 382, 382, 418, 418, 432, 432, 454, 454, 458, 458, 468, 468, 507, 507, 538, 538, 553, 553, 654, 654, 684, 684, 686, 686, 709, 709, 727, 727, 734, 734, 766, 766, 796, 796, 815, 815, 820, 820, 832, 832, 838, 838], "q = (0, 0, 1/2)": [38, 38, 43, 43, 46, 46, 56, 56, 63, 63, 79, 79, 90, 90, 95, 95, 105, 105, 109, 109, 116, 116, 125, 125, 132, 132, 141, 141, 144, 144, 148, 148, 154, 154, 159, 159, 163, 163, 170, 170, 175, 175, 186, 186, 199, 199, 208, 208, 220, 220, 223, 223, 226, 226, 233, 233, 236, 236, 251, 251, 276, 276, 321, 321, 337, 337, 350, 350, 357, 357, 377, 377, 384, 384, 418, 418, 431, 431, 454, 454, 456, 456, 469, 469, 506, 506, 538, 538, 552, 552, 654, 654, 682, 682, 689, 689, 709, 709, 721, 721, 740, 740, 764, 764, 793, 793, 815, 815, 821, 821, 834, 834, 839, 839], "q = (0, 1/2, 1/2)": [38, 38, 50, 50, 53, 53, 67, 67, 70, 70, 83, 83, 84, 84, 95, 95, 95, 95, 112, 112, 118, 118, 125, 125, 127, 127, 137, 137, 141, 141, 146, 146, 160, 160, 161, 161, 169, 169, 176, 176, 176, 176, 192, 192, 202, 202, 207, 207, 218, 218, 224, 224, 228, 228, 230, 230, 234, 234, 235, 235, 286, 286, 318, 318, 343, 343, 355, 355, 356, 356, 372, 372, 381, 381, 424, 424, 426, 426, 448, 448, 456, 456, 471, 471, 515, 515, 522, 522, 552, 552, 674, 674, 677, 677, 697, 697, 709, 709, 725, 725, 729, 729, 767, 767, 779, 779, 818, 818, 822, 822, 834, 834, 838, 838], "q = (1/2, 1/2, 1/2)": [39, 39, 48, 48, 54, 54, 62, 62, 63, 63, 84, 84, 85, 85, 98, 98, 104, 104, 116, 116, 118, 118, 121, 121, 132, 132, 132, 132, 144, 144, 145, 145, 157, 157, 158, 158, 168, 168, 171, 171, 183, 183, 191, 191, 205, 205, 206, 206, 219, 219, 222, 222, 223, 223, 230, 230, 237, 237, 239, 239, 285, 285, 318, 318, 343, 343, 353, 353, 359, 359, 369, 369, 382, 382, 426, 426, 426, 426, 448, 448, 461, 461, 466, 466, 516, 516, 520, 520, 554, 554, 672, 672, 681, 681, 692, 692, 714, 714, 717, 717, 740, 740, 761, 761, 782, 782, 819, 819, 821, 821, 834, 834, 837, 837]}, "dispersion_cm-1": {"(ζ, 0, 0)": {"ζ = 0": [0, 0, 0, 29, 49, 52, 55, 61, 67, 69, 80, 83, 84, 92, 94, 95, 101, "…", 821, 835, 837, 838, 844], "ζ = 1/4*": [11, 20, 26, 27, 49, 51, 55, 61, 67, 68, 70, 79, 81, 93, 95, "…", 821, 835, 837, 839, 844], "ζ = 1/2": [19, 22, 36, 42, 48, 52, 53, 54, 60, 68, 70, 72, 78, 95, 95, "…", 822, 836, 836, 841, 843]}, "(0, ζ, 0)": {"ζ = 0": [0, 0, 0, 29, 49, 49, 55, 61, 69, 70, 80, 83, 84, 93, 93, 94, 101, "…", 822, 825, 835, 843, 844], "ζ = 1/4*": [16, 26, 31, 44, 56, 58, 62, 66, 71, 72, 79, 82, 82, 90, 93, "…", 821, 825, 837, 838, 845], "ζ = 1/2": [25, 25, 51, 51, 52, 52, 70, 70, 75, 75, 83, 83, 88, 88, 98, 98, 104, 104, 106, 106, 113, 113, 118, 118, 131, 131, 133, 133, 145, 145, "…", 769, 769, 817, 817, 818, 818, 830, 830, 843, 843]}, "(0, 0, ζ)": {"ζ = 0": [0, 0, 0, 29, 49, 49, 55, 61, 67, 69, 80, 83, 84, 92, 93, 94, 101, "…", 821, 835, 837, 842, 844], "ζ = 1/4*": [23, 24, 31, 46, 49, 53, 55, 58, 62, 66, 72, 80, 85, 90, 98, "…", 821, 834, 838, 840, 841], "ζ = 1/2": [38, 38, 43, 43, 46, 46, 56, 56, 63, 63, 79, 79, 90, 90, 95, 95, 105, 105, 109, 109, 116, 116, 125, 125, 132, 132, 141, 141, 144, 144, "…", 793, 793, 815, 815, 821, 821, 834, 834, 839, 839]}}, "density_of_states": {"bin_width_cm-1": 50, "percent_of_modes": [4, 10, 14, 12, 13, 2, 4, 7, 4, 4, 4, 1, 0, 5, 5, 4, 7]}, "mean_frequency_cm-1": 344, "mean_frequency_by_element_cm-1": {"La": 127, "Cu": 214, "Se": 254, "O": 421}, "debye_temperature_of_the_mean_frequency_K": 661, "widest_gap_cm-1": 93, "branch_groups": [{"branches": 60, "range_cm-1": [0, 253], "kinetic_energy_percent": {"O": 44, "Se": 29, "La": 20}}, {"branches": 2, "range_cm-1": [275, 286], "kinetic_energy_percent": {"O": 53, "Cu": 36, "Se": 10}}, {"branches": 2, "range_cm-1": [311, 322], "kinetic_energy_percent": {"O": 93}}, {"branches": 10, "range_cm-1": [335, 392], "kinetic_energy_percent": {"O": 86}}, {"branches": 10, "range_cm-1": [403, 487], "kinetic_energy_percent": {"O": 87, "Se": 13}}, {"branches": 6, "range_cm-1": [504, 560], "kinetic_energy_percent": {"O": 80, "Se": 11}}, {"branches": 16, "range_cm-1": [653, 800], "kinetic_energy_percent": {"O": 84, "Se": 16}}, {"branches": 8, "range_cm-1": [813, 845], "kinetic_energy_percent": {"O": 89, "Se": 11}}], "zero_point_energy_meV_per_atom": 64.0, "vibrational_free_energy_meV_per_atom": {"50 K": 64, "100 K": 61, "200 K": 48, "298 K": 28, "600 K": -72, "1000 K": -258}, "vibrational_entropy_J_per_K_mol_atoms": {"50 K": 2.7, "100 K": 7.7, "200 K": 16.6, "298 K": 23.6, "600 K": 38.5, "1000 K": 50.6}, "isochoric_heat_capacity_J_per_K_mol_atoms": {"50 K": 4.7, "100 K": 9.9, "200 K": 15.9, "298 K": 19.2, "600 K": 23.0, "1000 K": 24.2}, "isochoric_specific_heat_at_298_K_J_per_g_K": 0.429, "mean_on_site_force_constant_N_per_m": {"La": 163, "Cu": 242, "Se": 544, "O": 225}, "rms_displacement_along_one_axis_at_298_K_Å": {"La": 0.091, "Cu": 0.131, "Se": 0.11, "O": 0.141}, "rms_displacement_along_one_axis_at_0_K_Å": {"La": 0.035, "Cu": 0.047, "Se": 0.042, "O": 0.067}, "rms_displacement_by_axis_at_298_K_Å": {"La": {"a": 0.106, "b": 0.082, "c": 0.081}, "Cu": {"a": 0.12, "b": 0.169, "c": 0.094}, "Se": {"a": 0.101, "b": 0.132, "c": 0.091}, "O": {"a": 0.15, "b": 0.157, "c": 0.106}}}, "structure": {"cell": {"a": 10.627, "b": 7.147, "c": 8.433, "beta": 110.67}, "sites": [["La", "4e", 0.4158, 0.1684, 0.2631], ["Cu", "2a", 0, 0, 0], ["Se", "4e", 0.1275, 0.171, 0.3711], ["Se", "4e", 0.311, 0.6805, 0.368], ["O", "4e", 0.056, 0.1129, 0.8303], ["O", "4e", 0.1433, 0.1281, 0.1768], ["O", "4e", 0.2934, 0.2168, 0.4696], ["O", "4e", 0.3471, 0.6152, 0.571], ["O", "4e", 0.3805, 0.5137, 0.2797], ["O", "4e", 0.4384, 0.6555, 0.9069]], "relaxed_in": "r²SCAN", "starting_structure": "a calculated one from the Materials Project"}, "ground_state": {"method": "r²SCAN", "program": "dft", "energy_above_hull_meV_per_atom": 0, "magnetic_order": "antiferromagnetic"}, "notes_on_the_results": {"notes": ["The optical frequencies at Γ are without the shift of the longitudinal modes, which takes none above the highest.", "The zone's boundary is listed only where a wave doubles the cell. The softest mode there has 40% of its kinetic energy on Se, 31% on O and 29% on Cu, and moves the atoms mostly along b. O moves furthest.", "The forces are those of its calculated antiferromagnetic order at 0 K.", "The remaining notes are on the crystal's structure and ground state.", "Without a U, the gap in r²SCAN of a compound with moments on an open d shell can be several times too narrow."]}, "run_times": {"this_property": ["r²SCAN single point, 267 runs (spin-polarised): from 93 s (38 atoms, 64 k-points) to 5.5 min (76 atoms, 32 k-points) on 16 vCPUs, summing to 14 h.", "PBEsol+U single point, 3 runs (38 atoms, spin-polarised): from 20 s (24 k-points) to 52 s (72 k-points) on 16 vCPUs (AMD EPYC), summing to 93 s.", "PBEsol+U search for the lowest filling of the orbitals (38 atoms, 6 k-points, spin-polarised, light settings): 42 s on 4 vCPUs (AMD EPYC).", "PBEsol+U relaxation (38 atoms, 24 k-points, spin-polarised, 7 steps): 61 s on 16 vCPUs (Intel Xeon).", "PBEsol+U single point with band energies, 2 runs (38 atoms, 72 k-points, spin-polarised): 69 s (bands at 39 k-points) and 2.0 min (bands at 82 k-points) on 16 vCPUs (AMD EPYC).", "PBEsol+U DFPT permittivity and Born charges with their ground state (38 atoms, 24 k-points, further k-points of its own for the field's response, spin-polarised): 3.9 min on 16 vCPUs (AMD EPYC).", "phonopy, phonon spectrum and thermal properties from given force constants (38 atoms): 11 s on 4 vCPUs (AMD EPYC).", "phonopy, phonon density of states from given force constants (38 atoms): 4 s on 4 vCPUs (AMD EPYC).", "phonopy, phonon dispersion from given force constants (38 atoms): 2 s on 4 vCPUs (AMD EPYC).", "Together these used 223 vCPU-hours."]}}